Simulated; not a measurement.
{"formula": "RbMnHfS3", "space_group": "Cmcm", "property": "band gap", "method": {"name": "HSE06, without phonons or spin–orbit coupling", "program": "dft", "known_error": "In our tests HSE06 and r²SCAN disagreed on which magnets are half-metals, as on Co₂MnSi and Co₂FeSi, and we have no test of one spin's gap against measurement."}, "notes": ["HSE06 exaggerates a metal's splitting of the spins, and can make a half-metal of one that really has no such gap, or no moments.", "The calculation keeps the crystal's symmetry, so it could miss a gap that needs orbitals or charges to order, or atoms to pair.", "The remaining notes are on the crystal's structure and ground state.", "Without a U, r²SCAN can turn an insulating sulfide or selenide with moments into a metal, as r²SCAN did GaV₄S₈ in our tests, though most such metals had no gap in HSE06 either.", "r²SCAN can give a metal moments that are too large, or that the real one lacks, and can choose the wrong order."], "caution": "The crystal's structure or ground state is in some doubt; see the notes after the results.", "structure": {"cell": {"a": 3.795, "b": 14.873, "c": 9.888}, "sites": [["Rb", "4c", 0, 0.2607, 0.25], ["Mn", "4c", 0, 0.539, 0.25], ["Hf", "4a", 0, 0, 0], ["S", "4c", 0, 0.944, 0.25], ["S", "8f", 0, 0.3836, 0.5463]], "relaxed_in": "r²SCAN", "starting_structure": "a calculated one from the Open Quantum Materials Database"}, "values": {"band_gap_eV": 0.0, "gap_of_one_spin_eV": 2.09}, "ground_state": {"method": "r²SCAN", "program": "dft", "energy_above_hull_meV_per_atom": 42, "band_gap_eV": 0.0, "band_gap_with_spin_orbit_eV": 0.0, "magnetic_order": "ferromagnetic", "kind_of_order_is_decided_in_this_method": false}, "notes_on_the_results": {"notes": ["The valence and conduction bands overlap, by at least 0.68 eV.", "It is a half-metal in HSE06: the majority spin has a gap of 2.09 eV, with the Fermi level about 1.7 eV above the gap's lower edge.", "In r²SCAN it is a half-metal too.", "The remaining notes are on the crystal's structure and ground state.", "The magnetic order is undecided, since the lowest states are too close to rank with confidence."]}, "run_times": {"this_property": ["HSE06 single point with band energies (12 atoms, 81 k-points, bands at 10 k-points, spin-polarised): 1.8 min on 16 vCPUs (Intel Xeon).", "HSE06 single point with band energies (12 atoms, 81 k-points, bands at 10 k-points, spin-polarised): 1.7 min on 32 vCPUs (Intel Xeon).", "PBEsol+U single point, 2 runs (12 atoms, 10 k-points, spin-polarised): 6 to 7 s each on 4 vCPUs (AMD EPYC).", "PBEsol+U search for the lowest filling of the orbitals (12 atoms, 10 k-points, spin-polarised, light settings): 6 s on 4 vCPUs (AMD EPYC).", "Together these used 84 vCPU-minutes."]}}